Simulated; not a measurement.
{"material": "amorphous As₄₉Ge₂₁Te₂₀S₁₀", "family": "infrared chalcogenide glasses", "design": {"base": "As", "second": "Te", "second_percent": 20, "third": "Ge", "third_percent": 21, "fourth": "S", "fourth_percent": 10}, "nominal_atomic_percent": {"As": 49.0, "Ge": 21.0, "S": 10.0, "Te": 20.0}, "method": "One cell of this glass, which learned potentials quenched from the melt and DFT then relaxed. One cell's values scatter about the glass's. The melts were cooled under a load, which was chosen to bring six trial glasses near their measured densities. So fast a quench leaves more disorder than a real glass has, and the composition may really crystallise or unmix. The cells were relaxed in r²SCAN+rVV10 at one k-point, without spin, first by VASP and then more tightly by our DFT code, which moved this cell's atoms by up to 0.09 Å. The density, the neighbours, the spectrum and HSE06's levels are our DFT code's, of the cells as it left them. The moduli, the formation energy and any dielectric constant are VASP's, of the cells as VASP had left them. A cell counts as relaxed if no force is over 0.15 eV/Å. A learned potential proposes how the ions follow a strain or a field, and directions in which it slides are pinned. That can leave one cell's modulus a fifth too high. The moduli are Voigt's averages, an upper bound. Neighbours are counted within 0.4 Å of the sum of their covalent radii but not across four-membered rings, and their means are over the atoms. The mean bond length averages each kind of bond's median. The formation energy is from the elements' crystals and molecules, whose runs had their own cutoff and k-meshes, with no correction. The electrons' responses are plain r²SCAN's. The spectrum is our DFT code's, of independent electrons on a 2×2×2 mesh, with the empty bands raised by HSE06's shift. Tauc's line is fitted where α is 100,000 to 400,000 per cm. The index is at 1550 nm, from that spectrum alone. The index leaves out the defects' absorption, below the Tauc gap or under 0.25 eV in r²SCAN. From that cut up to the foot of the range of Tauc's fit, or to 0.2 eV above the cut if that is higher, ε₂ is capped by a curve of Tauc's form, (1 − cut/E)², which is scaled to meet the spectrum there, so that ε₂ falls to zero with no step. That shape is a choice. The cut, and the share of ε₂ that the cap keeps, are the whole glass's. A nearly gapless cell's index can be a fifth from the others'. In plain r²SCAN this cell's gap is 0.55 eV at Γ, but 0.36 eV on the spectrum's mesh, so a gap at Γ overstates its band gap.", "check_against_measurements": {"summary": "Against measurements on chalcogenide films and glasses, this method's mean error, and its root-mean-square error in a change, were: density 3% low and 4% (32 cases, and 1 with no value); Young's modulus 14% low and 20% (32 cases); index 7% high and 11% (18 cases); dielectric constant κ 4% high and 24% (8 cases, and 2 with no value); Tauc gap 22% low and 29% (27 cases). Over amorphous materials of all sorts, they were 1% high and 2% for 50 bond lengths, and 1% high and 13% for 53 coordination numbers. Between like materials the Tauc gap did no better than predicting no change. There were too few cases to judge dielectric constant κ. No formation energy or thermal conductivity was compared. The check didn't have the cap on the spectrum, or our DFT code's relaxation, spectra and levels, so the errors with those are untested.", "properties": {"density": {"bar": "met", "least_change_taken_as_resolved": "10%"}, "Young's modulus": {"bar": "missed, with an error in a change of 20%, against a bar of 13% and 44% for predicting no change", "least_change_taken_as_resolved": "22%"}, "refractive index": {"bar": "missed, with an error in a change of 11%, against a bar of 3.5% and 22% for predicting no change", "least_change_taken_as_resolved": "13%"}, "mean bond length": {"bar": "missed, with an error in a change of 2.7% among films, against a bar of 2% and 22% for predicting no change", "least_change_taken_as_resolved": "4%"}, "mean coordination number": {"bar": "missed, with an error in a change of 13% (15% among films), against a bar of 10% and 69% for predicting no change", "least_change_taken_as_resolved": "17%"}}, "failed": {"Tauc gap, between like materials": "an error in a change of 29%, against a bar of 9% and 24% for predicting no change"}}, "atoms_in_the_cell": {"As": 50, "Ge": 21, "S": 10, "Te": 20}, "density_g_per_cm3": 4.965, "youngs_modulus_gpa": null, "mean_coordination": 2.911, "mean_bond_length_angstrom": 2.502, "formation_energy_ev_per_atom": 0.047, "refractive_index": 4.139, "tauc_gap_ev": 0.599, "bulk_modulus_gpa": null, "shear_modulus_gpa": null, "electronic_dielectric_constant": null, "hse06_gap_between_levels_at_gamma_ev": 0.772, "failures": [], "structure_from_the_learned_potential": {"cubic_cell_side_angstrom": 13.947, "positions_angstrom": {"As": [[10.916, 5.133, 6.049], [8.194, 2.529, 5.982], [13.918, 6.555, 7.776], [7.185, 7.448, 6.887], [10.227, 3.202, 4.656], [5.411, 13.67, 11.694], [0.717, 0.185, 6.837], [7.197, 10.501, 7.078], [5.477, 7.301, 5.107], [10.176, 3.876, 9.641], [11.549, 3.745, 11.655], [0.131, 4.239, 8.671], [4.945, 5.623, 1.755], [2.857, 6.444, 9.613], [10.073, 12.269, 8.34], [3.996, 12.628, 7.01], [2.534, 5.737, 13.47], [9.287, 4.383, 2.709], [5.234, 6.915, 9.454], [1.02, 5.782, 1.491], [12.712, 2.174, 1.941], [7.935, 11.244, 11.751], [1.925, 12.541, 8.303], [1.603, 2.219, 13.304], [6.418, 12.154, 10.005], [3.741, 1.083, 10.501], [0.818, 10.395, 7.707], [6.729, 5.82, 3.51], [13.534, 5.074, 10.941], [11.588, 11.309, 5.208], [9.141, 7.784, 5.392], [5.24, 10.195, 13.686], [8.429, 10.1, 4.975], [2.923, 6.426, 3.011], [2.221, 8.663, 10.421], [1.601, 11.61, 4.303], [7.793, 12.971, 7.496], [4.106, 1.975, 13.673], [0.271, 12.763, 2.469], [1.758, 4.135, 11.772], [2.629, 13.684, 5.202], [10.856, 13.688, 13.93], [13.807, 11.935, 5.999], [13.063, 0.552, 0.127], [5.552, 4.532, 8.752], [7.711, 5.118, 7.625], [9.061, 6.071, 9.528], [8.374, 9.088, 10.636], [13.146, 0.596, 3.818], [13.172, 8.716, 2.183]], "Ge": [[13.614, 8.13, 10.528], [10.641, 5.78, 12.725], [13.236, 5.851, 5.519], [7.03, 1.522, 0.734], [11.808, 3.713, 7.843], [11.476, 5.651, 2.545], [7.601, 5.434, 11.467], [1.661, 13.679, 10.519], [9.729, 12.631, 10.757], [12.558, 10.986, 2.923], [4.094, 11.6, 12.01], [6.492, 9.21, 3.785], [9.172, 10.008, 8.482], [4.391, 3.22, 1.815], [10.869, 13.429, 4.059], [6.318, 3.616, 4.604], [0.927, 3.29, 1.473], [2.586, 4.461, 4.439], [5.446, 12.165, 1.255], [1.918, 8.034, 12.768], [8.788, 1.719, 9.13]], "S": [[13.693, 8.557, 12.849], [12.152, 5.339, 0.375], [0.473, 3.955, 5.102], [4.683, 10.669, 9.992], [2.519, 2.601, 3.012], [8.589, 5.209, 13.45], [5.904, 1.988, 2.976], [9.31, 0.81, 11.237], [4.299, 3.745, 5.735], [7.405, 13.203, 1.02]], "Te": [[10.593, 8.436, 12.006], [2.458, 6.938, 7.057], [12.833, 10.543, 9.412], [1.51, 11.772, 12.202], [6.46, 3.205, 10.819], [5.621, 6.977, 12.028], [13.458, 0.919, 10.086], [10.831, 8.406, 7.31], [4.261, 1.138, 7.942], [11.718, 11.848, 12.248], [11.212, 1.235, 7.49], [2.999, 9.369, 0.849], [8.334, 0.0, 4.982], [7.324, 8.418, 1.526], [10.27, 11.823, 1.973], [10.569, 8.143, 2.194], [4.974, 11.345, 3.679], [0.147, 8.144, 4.582], [3.382, 13.756, 1.033], [9.552, 2.111, 1.414]]}}, "structure_relaxed_by_dft": {"cubic_cell_side_angstrom": 13.966, "positions_angstrom": {"As": [[10.834, 5.036, 6.112], [8.116, 2.456, 5.93], [13.828, 6.533, 7.591], [7.288, 7.427, 6.896], [10.133, 3.19, 4.604], [5.425, 13.615, 11.625], [0.825, 0.119, 6.75], [7.245, 10.55, 6.994], [5.53, 7.3, 5.136], [10.347, 3.764, 9.682], [11.735, 3.793, 11.695], [0.19, 4.242, 8.536], [4.951, 5.537, 1.736], [2.796, 6.351, 9.486], [10.058, 12.318, 8.438], [3.981, 12.428, 7.051], [2.567, 5.72, 13.452], [9.295, 4.46, 2.663], [5.196, 6.851, 9.363], [1.072, 5.841, 1.467], [12.701, 2.25, 2.153], [7.853, 11.204, 11.786], [1.909, 12.475, 8.343], [1.392, 2.193, 13.295], [6.384, 12.064, 9.951], [3.759, 1.016, 10.443], [0.749, 10.338, 7.829], [6.712, 5.779, 3.507], [13.699, 5.055, 10.843], [11.534, 11.63, 5.377], [9.287, 7.765, 5.445], [5.273, 10.163, 13.665], [8.538, 10.052, 4.935], [2.99, 6.395, 2.992], [2.096, 8.556, 10.349], [1.491, 11.517, 4.281], [7.801, 12.991, 7.435], [3.871, 1.851, 13.637], [0.117, 12.872, 2.506], [1.835, 4.062, 11.77], [2.713, 13.503, 5.159], [10.715, 13.659, 0.214], [13.851, 11.882, 6.07], [12.97, 0.536, 0.422], [5.721, 4.499, 8.649], [7.922, 5.138, 7.645], [9.333, 6.007, 9.52], [8.426, 9.096, 10.662], [13.536, 0.776, 3.969], [13.123, 9.09, 2.254]], "Ge": [[13.462, 8.007, 10.585], [10.805, 5.942, 12.697], [13.083, 5.875, 5.25], [7.002, 1.642, 0.67], [11.903, 3.567, 7.755], [11.505, 5.778, 2.567], [7.757, 5.528, 11.452], [1.669, 13.651, 10.526], [9.64, 12.685, 10.85], [12.272, 11.277, 3.052], [4.103, 11.531, 11.964], [6.579, 9.167, 3.771], [9.174, 10.033, 8.479], [4.336, 3.122, 1.744], [11.246, 0.151, 4.963], [6.207, 3.548, 4.579], [0.861, 3.343, 1.486], [2.574, 4.446, 4.437], [5.46, 12.188, 1.166], [1.893, 7.992, 12.718], [8.62, 1.799, 9.375]], "S": [[13.699, 8.506, 12.899], [12.223, 5.419, 0.41], [0.422, 3.996, 4.974], [4.655, 10.583, 9.936], [2.476, 2.592, 2.987], [8.717, 5.381, 13.433], [5.843, 1.915, 2.961], [9.21, 0.836, 11.418], [4.198, 3.592, 5.765], [7.359, 13.313, 0.759]], "Te": [[10.564, 8.737, 12.162], [2.379, 6.901, 6.939], [12.777, 10.549, 9.51], [1.539, 11.752, 12.241], [6.593, 3.24, 10.763], [5.576, 6.836, 11.933], [13.648, 1.194, 10.359], [10.952, 8.526, 7.364], [4.316, 0.948, 7.905], [11.71, 12.001, 12.3], [11.53, 0.97, 7.492], [3.0, 9.347, 0.798], [8.394, 0.01, 4.898], [7.345, 8.221, 1.531], [9.974, 11.95, 2.098], [10.565, 8.258, 2.198], [5.209, 11.427, 3.669], [0.073, 8.291, 4.576], [3.343, 13.7, 1.123], [9.575, 2.287, 1.175]]}}, "structure_as_vasp_had_left_it": {"cubic_cell_side_angstrom": 13.972, "positions_angstrom": {"As": [[10.833, 5.046, 6.095], [8.117, 2.458, 5.934], [13.834, 6.52, 7.587], [7.282, 7.437, 6.9], [10.136, 3.186, 4.593], [5.429, 13.599, 11.651], [0.809, 0.156, 6.828], [7.221, 10.549, 7.012], [5.523, 7.299, 5.135], [10.346, 3.752, 9.679], [11.745, 3.769, 11.689], [0.183, 4.22, 8.522], [4.967, 5.558, 1.725], [2.798, 6.352, 9.494], [10.036, 12.335, 8.444], [3.995, 12.508, 7.069], [2.57, 5.723, 13.447], [9.298, 4.457, 2.648], [5.199, 6.865, 9.369], [1.076, 5.842, 1.46], [12.738, 2.231, 2.143], [7.842, 11.187, 11.801], [1.928, 12.503, 8.381], [1.411, 2.195, 13.293], [6.37, 12.048, 9.963], [3.763, 1.029, 10.508], [0.759, 10.366, 7.84], [6.726, 5.787, 3.505], [13.701, 5.044, 10.831], [11.547, 11.637, 5.386], [9.276, 7.781, 5.439], [5.273, 10.15, 13.675], [8.519, 10.074, 4.948], [2.997, 6.405, 2.986], [2.087, 8.56, 10.349], [1.516, 11.553, 4.341], [7.763, 13.0, 7.461], [3.899, 1.862, 13.634], [0.167, 12.866, 2.528], [1.842, 4.064, 11.758], [2.693, 13.582, 5.204], [10.758, 13.669, 0.21], [13.854, 11.926, 6.109], [13.023, 0.513, 0.413], [5.719, 4.509, 8.65], [7.926, 5.145, 7.644], [9.345, 6.008, 9.521], [8.425, 9.085, 10.664], [13.57, 0.774, 3.969], [13.15, 9.083, 2.251]], "Ge": [[13.46, 7.998, 10.584], [10.814, 5.927, 12.689], [13.095, 5.872, 5.237], [7.029, 1.611, 0.647], [11.892, 3.566, 7.739], [11.514, 5.777, 2.56], [7.761, 5.534, 11.453], [1.67, 13.671, 10.574], [9.624, 12.681, 10.863], [12.321, 11.272, 3.07], [4.087, 11.521, 11.981], [6.567, 9.178, 3.776], [9.167, 10.04, 8.484], [4.36, 3.14, 1.732], [11.232, 0.146, 4.884], [6.221, 3.553, 4.573], [0.879, 3.342, 1.477], [2.586, 4.448, 4.429], [5.47, 12.181, 1.166], [1.888, 7.997, 12.723], [8.606, 1.784, 9.381]], "S": [[13.696, 8.505, 12.901], [12.236, 5.417, 0.403], [0.43, 3.991, 4.955], [4.632, 10.576, 9.947], [2.501, 2.594, 2.975], [8.725, 5.372, 13.436], [5.869, 1.928, 2.941], [9.194, 0.828, 11.435], [4.211, 3.587, 5.758], [7.388, 13.29, 0.78]], "Te": [[10.566, 8.732, 12.169], [2.383, 6.895, 6.941], [12.773, 10.54, 9.508], [1.519, 11.748, 12.267], [6.587, 3.247, 10.769], [5.577, 6.84, 11.945], [13.632, 1.155, 10.309], [10.949, 8.534, 7.361], [4.287, 1.019, 7.958], [11.707, 11.991, 12.299], [11.477, 0.981, 7.433], [2.993, 9.344, 0.811], [8.338, 0.003, 4.927], [7.361, 8.248, 1.535], [10.027, 11.983, 2.125], [10.583, 8.269, 2.202], [5.169, 11.426, 3.666], [0.084, 8.297, 4.585], [3.361, 13.713, 1.112], [9.602, 2.281, 1.156]]}}, "notes_on_the_results": {"why_null": "Values of youngs_modulus_gpa, bulk_modulus_gpa, shear_modulus_gpa and electronic_dielectric_constant that aren't known to be sound are left out."}, "run_times": ["melt and quench on a learned NEP in LAMMPS, and an anneal on PET-MAD-S 1.6, 6 runs (99 to 101 atoms): 818 to 894 s each on 4 vCPUs (Intel Xeon).", "r²SCAN+rVV10 relaxation in our DFT code, 6 runs (99 to 101 atoms): 76 to 259 s each on 8 vCPUs (AMD EPYC).", "r²SCAN optical spectrum and HSE06 levels in our DFT code, 6 runs (99 to 101 atoms): 91 to 399 s each on 16 vCPUs (AMD EPYC, Intel Xeon)."]}